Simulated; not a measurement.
{"formula": "Ca3AlP3", "space_group": "Pnma", "property": "point defect", "of": {"defect": "Ca vacancy", "site": ["Ca", "4c", 0.3548, 0.25, 0.001]}, "method": {"name": "r²SCAN supercell at one k-point, searched from several starting structures in PBEsol, corrected for its size, and set against HSE06's band edges", "program": "VASP 6.6.1, with our DFT code for the band edges and the permittivity, and pydefect 0.10.1 for the correction", "known_error": "This sort of defect wasn't checked systematically, but donors' levels deeper than 0.1 eV were 0.4 eV from measured ones on average, and anion vacancies' 0.6 eV, and localised holes were up to 0.8 eV too deep; formation energies were 0.5 eV off for Schottky and Frenkel pairs, nearly all in halides, and a like calculation of neutral oxygen vacancies was 0.8 eV off."}, "notes": ["At a charge of 0 or above, the vacancy's holes can bond the anions around it in many ways. So further starting structures brought those anions together, or moved one towards the empty site. The most promising new structures, if any, were also relaxed in r²SCAN, and count where it finds them clearly lower. A still lower one isn't ruled out.", "Only the nearest neighbours are listed, so longer bonds may be left out.", "The remaining notes are on the crystal's structure and ground state.", "The gap in r²SCAN is typically 20 to 30% too narrow, by our tests."], "caution": "Some of these results are doubtful; see the notes after them.", "structure": {"cell": {"a": 11.985, "b": 4.072, "c": 13.081}, "sites": [["Ca", "4c", 0.0716, 0.25, 0.1043], ["Ca", "4c", 0.2732, 0.25, 0.2902], ["Ca", "4c", 0.3548, 0.25, 0.001], ["Al", "4c", 0.0568, 0.25, 0.7027], ["P", "4c", 0.0414, 0.25, 0.3506], ["P", "4c", 0.0976, 0.25, 0.8822], ["P", "4c", 0.24, 0.25, 0.6271]], "relaxed_in": "r²SCAN", "starting_structure": "a calculated one from the Alexandria database"}, "values": {"host_band_gap_eV": 1.56, "stable_charges": null, "transition_levels": [{"charges": "0/-1", "above_valence_band_eV": null, "below_conduction_band_eV": null}, {"charges": "-1/-2", "above_valence_band_eV": 0.5, "below_conduction_band_eV": 1.06, "kind": "hole localised at the defect"}], "formation_energy_with_fermi_level_at_valence_band_top_eV": {"0": null, "-1": 3.09, "-2": 3.59}, "formation_energy_with_fermi_level_in_mid_gap_eV": 2.03, "growth_for_these_energies": {"favours_the_defect": "most", "chemical_potentials_from_elements_at_0_K_eV": {"Ca": -2.0}, "in_equilibrium_with": ["solid Ca₃Al₂P₄ from the Materials Project", "solid CaP from the Materials Project"]}, "opposite_growth": {"chemical_potentials_from_elements_at_0_K_eV": {"Ca": -0.81}, "in_equilibrium_with": ["solid CaAl₂ from the Materials Project", "solid Ca₃P₂ from OQMD"], "adds_to_formation_energy_eV": 1.19}, "unpaired_electrons": {"-1": 1, "-2": 0}}, "ground_state": {"method": "r²SCAN", "program": "our DFT code", "energy_above_hull_meV_per_atom": 0, "magnetic_order": "none"}, "notes_on_the_results": {"notes": ["Charges from +4 to −2 were calculated, in a supercell of 84 atoms whose images lie 12.0 Å apart. There, at one mean-value k-point, away from Γ, VASP relaxed 44 defect structures with PBEsol, and then, with r²SCAN, the best at each charge that the defect held. A relaxation stops, often at its first step in the second functional, once it is predicted to gain under 4 meV more in the first or 8 meV in the second, and that gain is counted. One that runs out of steps may have up to 50 meV left. The size correction (after Kumagai and Oba) uses a static permittivity of 15.0 to 16.9 by axis. Of three sites it is on the one that is lowest at a charge of −2, by 0.02 and 0.61 eV in PBEsol. Its other charges were started only there, and on another site its levels may differ.", "Aligned by the mean electrostatic potential, HSE06's valence-band top lies 0.27 eV below r²SCAN's, and its conduction-band bottom 0.09 eV above r²SCAN's, whose gap is 1.20 eV with the supercell's settings. Unless it is said below, a deep level stays put while those edges move, so its depth changes by that edge's shift.", "The level (0/−1) isn't given: a further hole may well be held like the one before it, but this method can't show how deeply. At the level (−1/−2) the hole is localised on a single P (one with 1 Al and 5 Ca neighbours). Its energy is taken from the orbital that it empties, in the distorted cell with that orbital filled, since r²SCAN would spread it out, and moves with the valence-band top from r²SCAN to HSE06.", "At a charge of −2, its 6 nearest P (at first 2.86 to 3.45 Å away) move about 0.1 Å outwards. At a charge of +2, one P atom nearby moves 2.6 Å towards the site, and then has 2 P at 2.25 Å. At a charge of −1 the defect has the localised hole. 48% of its orbital is on one P, with 16% on another P nearby. The first P's bond to Al, of 2.37 Å, lengthens by 0.01 Å, and its 5 bonds to Ca, of 2.82 to 2.97 Å, change by between −0.02 and +0.12 Å.", "At a charge of 0 it or the atoms near it can rearrange, but the best such structure that was found misses being stable by 0.33 eV where it comes nearest: one P atom nearby moves 1.3 Å towards the site, and then has 1 P at 2.29 Å and 1 Al at 2.35 Å.", "The following capture's numbers are only for information, and aren't settled, since the energy of one of its two charges isn't. At a charge of +2 the defect can capture an electron from the conduction-band bottom, which frees 1.01 eV. The atoms then move, by 2.5 amu^½ Å in mass-weighted distance, and give 0.42 eV to phonons, so the emission peaks at 0.59 eV. Of that relaxation, 0.08 eV is the correction for the cell's size, mostly for the ions' polarisation beyond it. The motion and its forces are only those within the cell. By the forces that set off that motion, the phonons' mean energy is 28 meV, and so the Huang–Rhys factor is 15. That makes the band 0.25 eV wide at half its height in the cold, and 0.36 eV at 300 K. The two states' parabolas cross 0.21 eV up, which is the classical barrier to capture without light. Any error in HSE06's gap passes into these energies. This capture is at the level (+2/+1), 0.55 eV above the valence-band top and 1.01 eV below the conduction-band bottom. That isn't among the levels above, since the state at a charge of +1 misses being stable by 0.27 eV where it comes nearest. In that state, with one unpaired electron and 46% of the atoms' spin on one Al and two P, one P atom nearby moves 2.7 Å, into the empty site, and then has 2 P at 2.25 Å.", "These further numbers aren't settled. By r²SCAN's own states, at +4, +3, +2, +1, 0 and −2, without the trapped one, (+2/−2) lies 0.34 eV above the valence-band top.", "With the Fermi level at the valence-band top, Al on Ca's site and a distant vacancy of Al together cost 0.6 eV less, so there this vacancy may turn into such a pair. Whether a charge more positive than 0 is stable isn't known, since that turns on an energy that this method can't give.", "These numbers aren't settled, and are only for information. The charges that came out stable are +2, −1 and −2. With the Fermi level at the valence-band top, the formation energy came out at 2.95 eV at a charge of +4, 2.23 eV at +2, 2.78 eV at +1 and 3.06 eV or less at 0. A bound isn't a run's energy, but that of the next charge with a weakly bound carrier added. Counted from the valence-band top, the runs put the level (+2/−1) at 0.29 eV.", "The remaining notes are on the crystal's structure and ground state.", "Learned potentials relaxed some other structures of this formula and put them higher, and DFT didn't calculate them, so one may still be lower."]}, "run_times": {"this_property": ["Our DFT code, r²SCAN single point (28 atoms, 20 k-points): 18 s on 4 vCPUs (AMD EPYC).", "Our DFT code, HSE06 single point (28 atoms, 24 k-points): 2.5 min on 32 vCPUs (AMD EPYC).", "Our DFT code, r²SCAN single point with band energies (28 atoms, 32 k-points, bands at 4 k-points): 25 s on 4 vCPUs (AMD EPYC).", "Our DFT code, r²SCAN DFPT Γ-point phonons, permittivity and Born charges with their ground state (28 atoms, 40 k-points, further k-points of its own for the field's response): 2.8 min on 16 vCPUs (AMD EPYC).", "pydefect, finite-size charge corrections, 48 runs: 2 to 5 s each on 4 vCPUs, summing to 2.2 min.", "Its runs, timed or not, include those on the perfect crystal, and any on an element, but not those behind its hull of competing phases."]}}